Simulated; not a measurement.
{"formula": "HgIn2Te2", "space_group": "P2_1/m", "property": "orbital make-up of the electronic states", "method": {"name": "r²SCAN+rVV10, with Löwdin's projections of the states", "program": "our DFT code", "known_error": "In our tests on 61 crystals, our DFT code and VASP agreed within 0.05 eV on a centre and 1 point on a share nine times in ten, but another choice of orbitals often changes a share by 10 to 60% of itself, and typically moves a centre by 0.1 eV, or by 0.3 for an early metal's d and 0.7 for a metal's p."}, "notes": ["Our DFT code projects the states on free atoms' orbitals, made orthogonal by Löwdin's method, and our own script averages over energy, so counts and shares are approximate.", "A shell's centre is the mean energy of the middle 80% of its filled states, over all its element's atoms, and its marks are the means around their 10% and 90% points. Its count includes its share of the bonds, so a formally empty shell has one too.", "Energies are from the Fermi level, and states are counted down to −17 eV. A shell may have gaps between its marks, so its centre is a mean and needn't be a level. Weight in a distant band can pull a mark far out, and the centre too.", "Densities of states are of both spins, and are converged to about 5%, except beside narrow peaks and in dips. Those at the Fermi level are averaged over about 0.1 eV, so beside a steep edge they take in its tail.", "The rest of the states lies in shells that aren't named, such as most elements' outer s, or in no orbital, as between the atoms. Most metals' empty p shells aren't projected on, so their neighbours' counts and shares take in part of that weight.", "These states are calculated without spin–orbit coupling, which would split Hg 5d, In 5p and Te 5p."], "structure": {"cell": {"a": 6.159, "b": 4.251, "c": 11.544, "beta": 94.18}, "sites": [["Hg", "2e", 0.2003, 0.25, 0.0392], ["In", "2e", 0.738, 0.25, 0.3929], ["In", "2e", 0.7892, 0.25, 0.7873], ["Te", "2e", 0.2378, 0.25, 0.4047], ["Te", "2e", 0.2904, 0.25, 0.788]], "relaxed_in": "r²SCAN+rVV10", "starting_structure": "a calculated one from the Alexandria database"}, "values": {"filled_shells": {"Hg 5d": {"electrons_per_atom": 9.9, "centre_eV": -7.2, "lower_mark_eV": -7.6, "upper_mark_eV": -6.7}, "In 5s": {"electrons_per_atom": 1.5, "centre_eV": -4.92, "lower_mark_eV": -8.9, "upper_mark_eV": -0.7}, "In 5p": {"electrons_per_atom": 1.7, "centre_eV": null, "lower_mark_eV": null, "upper_mark_eV": -1.1}, "Te 5s": {"electrons_per_atom": 1.7, "centre_eV": -11.45, "lower_mark_eV": -12.3, "upper_mark_eV": -7.3}, "Te 5p": {"electrons_per_atom": 4.3, "centre_eV": -3.04, "lower_mark_eV": -6.0, "upper_mark_eV": -1.1}}, "states_at_the_fermi_level_per_eV_per_atom": 0.35, "mean_states_per_eV_per_atom_in_ranges_from_the_fermi_level": {"−1.5 to 0 eV": 0.37, "−0.3 to 0 eV": 0.38, "0 to 0.3 eV": 0.31, "0 to 1.5 eV": 0.31}, "shares_at_the_fermi_level_percent": {"Te 5p": 33, "In 5s": 30, "In 5p": 22, "Te 5s": 3, "Hg 5d": 1, "the rest": 12}, "states_at_the_fermi_level_per_eV_per_atom_of_its_element": {"Hg 5d": 0.013, "In 5s": 0.26, "In 5p": 0.19, "Te 5s": 0.023, "Te 5p": 0.28}}, "ground_state": {"method": "r²SCAN+rVV10", "program": "our DFT code", "energy_above_hull_meV_per_atom": 86, "magnetic_order": "none"}, "notes_on_the_results": {"notes": ["Part of In 5p lies far down, among the s bands, which pull its lower mark down to −11.7 eV, and can pull its centre too, which comes out at −4.51 eV, so neither is given as a value.", "Within 1.5 eV of the Fermi level the density of states, per eV and atom and averaged over about 0.1 eV, is highest (0.63) at the lower end of that range. Within 1.5 eV of the Fermi level it is lowest (0.20) at −0.80 eV."]}, "run_times": {"this_property": ["Our DFT code, r²SCAN+rVV10 single point with density of states (10 atoms, 144 k-points, 1,056-point k-mesh for the density of states): 42 s on 16 vCPUs (AMD EPYC)."]}}